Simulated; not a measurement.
{"formula": "Ti5Si3C", "space_group": "P6_3/mcm", "property": "surface energy and work function", "of": {"face": "(0 0 0 1)", "termination": "half a plane of Ti2C, with Ti3Si3 at 1.29 Å beneath it as cut"}, "method": {"name": "r²SCAN on a slab", "program": "dft", "known_error": "In our r²SCAN tests, work functions were 0.2 eV too low on average and up to 0.7 (37 faces of 16 crystals), and five elements' mean surface energies within 21% of measurement; compounds' are untested."}, "notes": ["The surface stress is rough: in our test on one face of a metal, it went from 0.8 to 1.9 N/m with the mesh and the thickness.", "The cut leaves half of one plane on each side, and a face that ends in a whole plane can have very different values.", "The cut breaks 29.1 Ti–Ti (2.58 to 3.21 Å), 25.0 Ti–Si (2.60 to 2.89 Å) and 6.2 Ti–C (2.15 Å) bonds per nm², for the two new faces together.", "The slab is bare and stoichiometric. A learned potential (PET-OMat) chose its cut and starting positions, from which r²SCAN relaxed it. A reconstruction may have been missed, and no other thickness was tried."], "structure": {"cell": {"a": 7.448, "c": 5.16}, "sites": [["Ti", "4d", "1/3", "2/3", 0], ["Ti", "6g", 0.2312, 0, 0.25], ["Si", "6g", 0.5932, 0, 0.25], ["C", "2b", 0, 0, 0]], "relaxed_in": "r²SCAN", "starting_structure": "a calculated one from the Materials Project", "slab": {"atoms": 72, "thickness_A": 10.3, "surface_cell": {"a": 7.45, "b": 12.9, "gamma": 90.0}}}, "values": {"surface_energy_J_per_m2": 2.24, "work_function_eV": 3.22, "tensile_surface_stress_averaged_over_directions_N_per_m": 0.1, "outer_atoms_move_out_from_slab_middle_A": {"Ti": -0.05, "C": -0.87}}, "ground_state": {"method": "r²SCAN", "program": "dft", "energy_above_hull_meV_per_atom": 0, "magnetic_order": "none"}, "notes_on_the_results": {"notes": ["Relaxing forms new C–C bonds of 1.53 Å.", "Another cut of this face gives 2.29 J/m², as the mean of its two sides."]}, "run_times": {"this_property": ["The learned potential PET-OMat, first guess at the structure, which DFT may not use (18 atoms): 7 s on 4 vCPUs (AMD EPYC).", "The learned potential PET-OMat, screening and relaxations of candidate slabs, 4 runs (at most 112 atoms): from 47 s (1 face) to 4.4 min (12 faces) on 16 vCPUs, summing to 7.4 min.", "r²SCAN relaxation in a fixed cell (36 atoms, 35 k-points, cell with vacuum, 4 steps): 17 s on 16 vCPUs (Intel Xeon Platinum 8488C).", "r²SCAN single point, 4 runs: from 2.1 min (36 atoms, 88 k-points, cell with vacuum) to 10 min (36 atoms, 408 k-points) on 4 vCPUs (Intel Xeon), summing to 16 min.", "r²SCAN relaxation in a fixed cell, 3 runs (cell with vacuum): from 23 s (36 atoms, 25 k-points, 5 steps) to 2.0 min (108 atoms, 12 k-points, 6 steps) on 16 vCPUs, summing to 3.6 min.", "r²SCAN single point, 2 runs: 11 s (18 atoms, 832 k-points) and 21 s (36 atoms, 64 k-points, cell with vacuum) on 16 vCPUs (Intel Xeon).", "r²SCAN single point, 2 runs (cell with vacuum): 5 s (72 atoms, 40 k-points) and 8 s (108 atoms, 24 k-points) on one H100 GPU.", "Together these used 4.3 vCPU-hours and 12 s of an H100.", "These runs were for 4 cuts of its faces together."]}}